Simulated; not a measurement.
{"formula": "C11H8N2OPbS", "space_group": "P-1", "property": "electric field gradients and quadrupole couplings", "method": {"name": "r²SCAN+rVV10", "program": "dft", "known_error": "In our tests on 74 crystals, 83 quadrupole couplings of various elements lay typically 10% from the measured ones, and within 25% four times in five, though small ones can be far off."}, "notes": ["The gradients are for atoms at rest. Vzz is the tensor's principal value of largest size. A coupling is the size of eQVzz/h, for the isotope's tabulated quadrupole moment Q (Stone, IAEA, INDC(NDS)-0833, 2021). A site's number counts its element's sites in the structure's order.", "Spin–orbit coupling is left out, which can move the gradients at and beside Pb. In our tests it moved some heavy elements' by next to nothing, and Bi's in Bi₂Se₃ by over half.", "We haven't compared a gradient at Pb with measurement, so the known error doesn't cover it.", "Our tests had no ²H, and no ¹⁴N in a molecule. Where water or a CH₃, NH₃ or NH₄ group turns, a measured coupling is an average, and can be far smaller.", "The remaining notes are on the crystal's structure and ground state.", "In a crystal of molecules, the gap in r²SCAN+rVV10 was typically 35 to 45% narrower than by G₀W₀ in our tests."], "values": {"sites": {"N1": {"Vzz_1e21_V_per_m2": -3.13, "asymmetry": 0.19, "Vzz_axis": "towards a neighbouring C", "isotope": "14N", "quadrupole_coupling_size_MHz": 1.55, "highest_NQR_line_MHz": 1.23}, "N2": {"Vzz_1e21_V_per_m2": -6.27, "asymmetry": 0.08, "Vzz_axis": "at 58° to its shortest bond (to C)", "isotope": "14N", "quadrupole_coupling_size_MHz": 3.1, "highest_NQR_line_MHz": 2.38}, "H1": {"Vzz_1e21_V_per_m2": 2.83, "asymmetry": 0.07, "isotope": "2H", "quadrupole_coupling_size_MHz": 0.195, "highest_NQR_line_MHz": 0.15}, "H2": {"Vzz_1e21_V_per_m2": 2.76, "asymmetry": 0.03, "isotope": "2H", "quadrupole_coupling_size_MHz": 0.191, "highest_NQR_line_MHz": 0.145}, "H3": {"Vzz_1e21_V_per_m2": 2.69, "asymmetry": 0.03, "isotope": "2H", "quadrupole_coupling_size_MHz": 0.186, "highest_NQR_line_MHz": 0.141}, "H4": {"Vzz_1e21_V_per_m2": 2.85, "asymmetry": 0.05, "isotope": "2H", "quadrupole_coupling_size_MHz": 0.197, "highest_NQR_line_MHz": 0.15}, "H5": {"Vzz_1e21_V_per_m2": 2.81, "asymmetry": 0.05, "isotope": "2H", "quadrupole_coupling_size_MHz": 0.194, "highest_NQR_line_MHz": 0.148}, "H6": {"Vzz_1e21_V_per_m2": 2.91, "asymmetry": 0.09, "isotope": "2H", "quadrupole_coupling_size_MHz": 0.201, "highest_NQR_line_MHz": 0.156}, "H7": {"Vzz_1e21_V_per_m2": 2.8, "asymmetry": 0.08, "isotope": "2H", "quadrupole_coupling_size_MHz": 0.194, "highest_NQR_line_MHz": 0.149}, "H8": {"Vzz_1e21_V_per_m2": 2.84, "asymmetry": 0.06, "isotope": "2H", "quadrupole_coupling_size_MHz": 0.196, "highest_NQR_line_MHz": 0.15}, "Pb": {"Vzz_1e21_V_per_m2": -25.6, "asymmetry": 0.08}, "C1": {"Vzz_1e21_V_per_m2": 0.71, "asymmetry": 0.26}, "C2": {"Vzz_1e21_V_per_m2": 2.66, "asymmetry": 0.28}, "C3": {"Vzz_1e21_V_per_m2": -3.36, "asymmetry": 0.09}, "C4": {"Vzz_1e21_V_per_m2": 3.01, "asymmetry": 0.59}, "C5": {"Vzz_1e21_V_per_m2": 3.8, "asymmetry": 0.17}, "C6": {"Vzz_1e21_V_per_m2": 2.74, "asymmetry": 0.19}, "C7": {"Vzz_1e21_V_per_m2": -2.01, "asymmetry": 0.7}, "C8": {"Vzz_1e21_V_per_m2": 1.91, "asymmetry": 0.41}, "C9": {"Vzz_1e21_V_per_m2": 1.7, "asymmetry": 0.32}, "C10": {"Vzz_1e21_V_per_m2": 3.2, "asymmetry": 0.14}, "C11": {"Vzz_1e21_V_per_m2": -3.12, "asymmetry": 0.39}, "O": {"Vzz_1e21_V_per_m2": 12.5, "asymmetry": 0.34, "isotope": "17O", "quadrupole_coupling_size_MHz": 7.72, "highest_NQR_line_MHz": 2.27}, "S": {"Vzz_1e21_V_per_m2": 20.4, "asymmetry": 0.07, "isotope": "33S", "quadrupole_coupling_size_MHz": 34.2, "highest_NQR_line_MHz": 17.1}}}, "structure": {"cell": {"a": 7.789, "b": 8.309, "c": 8.972, "alpha": 79.71, "beta": 70.4, "gamma": 84.37}, "sites": [["N", "2i", 0.0837, 0.4898, 0.1978], ["N", "2i", 0.2378, 0.8447, 0.117], ["H", "2i", 0.0581, 0.8419, 0.7805], ["H", "2i", 0.0737, 0.2517, 0.6332], ["H", "2i", 0.0913, 0.8074, 0.4391], ["H", "2i", 0.1006, 0.0602, 0.5661], ["H", "2i", 0.1181, 0.2857, 0.9457], ["H", "2i", 0.3073, 0.1984, 0.3459], ["H", "2i", 0.3718, 0.2542, 0.6838], ["H", "2i", 0.3761, 0.9177, 0.4673], ["Pb", "2i", 0.3647, 0.572, 0.2098], ["C", "2i", 0.0012, 0.147, 0.6294], ["C", "2i", 0.0553, 0.0919, 0.1445], ["C", "2i", 0.0689, 0.5412, 0.7272], ["C", "2i", 0.1017, 0.9313, 0.2051], ["C", "2i", 0.1523, 0.1617, -0.0074], ["C", "2i", 0.2973, 0.0714, 0.8966], ["C", "2i", 0.3349, 0.9098, 0.9658], ["C", "2i", 0.404, 0.1326, 0.7384], ["C", "2i", 0.4188, 0.1243, 0.2782], ["C", "2i", 0.457, 0.9649, 0.3456], ["C", "2i", 0.4789, 0.8095, 0.876], ["O", "2i", 0.4899, 0.3411, 0.0581], ["S", "2i", 0.2792, 0.5846, 0.6287]], "relaxed_in": "r²SCAN+rVV10", "starting_structure": "a measured one from the Crystallography Open Database"}, "ground_state": {"method": "r²SCAN+rVV10", "program": "dft", "energy_above_hull_meV_per_atom": 209, "magnetic_order": "none"}, "notes_on_the_results": {"notes": ["By Löwdin's projections, N1's p orbital along the axis of Vzz holds 1.40 electrons, and the two across it 1.26 each on average; N2's p orbital along the axis of Vzz holds 1.50 electrons, and the two across it 1.21 each on average. These counts move charge from anions to cations, so they compare only between sites with like neighbours, and to about 0.03 electron. In our tests such counts followed large changes of a gradient, but not always those of about 10%."]}, "run_times": {"this_property": ["r²SCAN+rVV10 single point with electric field gradients (48 atoms, 80 k-points): 24 s on 16 vCPUs (AMD EPYC).", "r²SCAN+rVV10 single point (48 atoms, 80 k-points): 37 s on 16 vCPUs (AMD EPYC).", "Together these used 16 vCPU-minutes."]}}